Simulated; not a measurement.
{"formula": "Li2TlRhF6", "space_group": "C2/c", "property": "electric field gradients and quadrupole couplings", "method": {"name": "r²SCAN", "program": "dft", "known_error": "In our tests on 74 crystals, 83 quadrupole couplings of various elements lay typically 10% from the measured ones, and within 25% four times in five, though small ones can be far off."}, "notes": ["The gradients are for atoms at rest. Vzz is the tensor's principal value of largest size. A coupling is the size of eQVzz/h, for the isotope's tabulated quadrupole moment Q (Stone, IAEA, INDC(NDS)-0833, 2021). A site's number counts its element's sites in the structure's order.", "Spin–orbit coupling is left out, which can move the gradients at and beside Tl. In our tests it moved some heavy elements' by next to nothing, and Bi's in Bi₂Se₃ by over half.", "We haven't compared a gradient at Tl with measurement, so the known error doesn't cover it.", "The remaining notes are on the crystal's structure and ground state.", "In our tests on compounds of Rh, Ir, Pd, Pt or Au with oxygen or a halogen, the gap in r²SCAN was typically 30 to 50% narrower than HSE06's, which may itself be too wide."], "structure": {"cell": {"a": 8.328, "b": 10.577, "c": 6.081, "beta": 89.92}, "sites": [["Li", "8f", 0.1501, 0.1009, 0.329], ["Tl", "4e", 0, 0.4061, 0.25], ["Rh", "4e", 0, 0.8091, 0.25], ["F", "8f", 0.0585, 0.1864, 0.0642], ["F", "8f", 0.1502, 0.3278, 0.6686], ["F", "8f", 0.1559, 0.0555, 0.6679]], "relaxed_in": "r²SCAN", "starting_structure": "a calculated one from the Alexandria database"}, "values": {"sites": {"Li": {"Vzz_1e21_V_per_m2": 0.049, "asymmetry": 0.44, "Vzz_axis": "at 74° to its shortest bond (to F)", "isotope": "7Li", "quadrupole_coupling_size_MHz": 0.048, "highest_NQR_line_MHz": 0.025}, "Tl": {"Vzz_1e21_V_per_m2": -9.92, "asymmetry": 0.61}, "Rh": {"Vzz_1e21_V_per_m2": -2.26, "asymmetry": 0.08}, "F1": {"Vzz_1e21_V_per_m2": 13.2, "asymmetry": 0.12}, "F2": {"Vzz_1e21_V_per_m2": 14.7, "asymmetry": 0.08}, "F3": {"Vzz_1e21_V_per_m2": 12.8, "asymmetry": 0.21}}}, "ground_state": {"method": "r²SCAN", "program": "dft", "energy_above_hull_meV_per_atom": 41, "magnetic_order": "none"}, "run_times": {"this_property": ["r²SCAN single point with electric field gradients (20 atoms, 144 k-points): 9 s on 16 vCPUs (Intel Xeon)."]}}